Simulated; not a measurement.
{"formula": "C14H11N2NdO11", "space_group": "P-1", "property": "relaxed structure and formation energy", "method": {"name": "r²SCAN+rVV10", "program": "our DFT code", "known_error": "On molecular and organic crystals with hydrogen in our tests, none with a Hubbard U, it put 14 formation energies 0.1 eV per atom below their measured enthalpies, and made volumes 5% too small, on average. Its competing phases and elements may have used any of our builds. Put on one zero, their energies agreed within 0.13 meV per atom in nine of ten, but about one magnetic run in fifty ended in another state."}, "notes": ["The hull is built from a list of measured and predicted phases of these elements, in the same method. Most of those were relaxed by a learned potential and then loosely by DFT, which in a few left the potential's cell as it was.", "The formation energy leaves out zero-point energy, which matters with so much hydrogen.", "An organic compound can lie far above the hull and still keep, since its bonds change only over high barriers.", "The groups are judged by their atoms' distances, and leave out bonds to metals.", "A label such as N1 counts that element's sites, in the structure's order.", "Our list of phases has no other structure of this formula, so none was compared.", "Nd is calculated as trivalent, with its 4f electrons held in the core, so their moment and levels are left out. Its PAW file is pslibrary's, regenerated with an added f projector that was set by agreement with VASP.", "Holding 4f in the core leaves false steps in formation energy from one lanthanide to the next. In our tests against measurement, and relative to La₂O₃, the sesquioxides in plain r²SCAN are bound too weakly by 0.4 eV for each Pr, 0.25 for Nd and 0.1 for Sm, and too strongly by up to 0.1 for Tb to Er and 0.2 for Tm. Gd's and Lu's, with 4f in the valence, are 0.15 and 0.2 too weak on that scale. The steps are smaller in alloys. The energy above the hull mostly cancels these steps. A frozen 4f shell overstates the lanthanides' contraction. In our r²SCAN tests against measured cells, insulators' volumes were typically 2% too large with Pr or Nd and 1 to 2% too small with Dy to Tm, against 0.5% too large with Y, La or Lu.", "The gap in r²SCAN+rVV10 is usually too narrow, but the 4f levels that are left out, above all Pr's and Tb's, can really lie inside a wide gap, and make the real one narrower still."], "caution": "Some of these results are doubtful; see the notes after them.", "structure": {"cell": {"a": 9.017, "b": 9.281, "c": 9.221, "alpha": 85.65, "beta": 90.58, "gamma": 84.86}, "sites": [["N", "2i", 0.1231, 0.1652, 0.1677], ["N", "2i", 0.1355, 0.8784, 0.7199], ["H", "2i", 0.0139, 0.6609, 0.5266], ["H", "2i", 0.1332, 0.4024, 0.4149], ["H", "2i", 0.3025, 0.2428, 0.6766], ["H", "2i", 0.3167, 0.5058, 0.5383], ["H", "2i", 0.3218, 0.5844, 0.3327], ["H", "2i", 0.3274, 0.6763, 0.0656], ["H", "2i", 0.403, 0.3849, 0.4465], ["H", "2i", 0.4232, 0.6532, 0.9306], ["H", "2i", 0.4349, 0.0231, 0.5799], ["H", "2i", 0.4582, 0.8805, 0.1882], ["H", "2i", 0.4901, 0.1394, 0.1048], ["Nd", "2i", 0.0948, 0.6282, 0.8526], ["C", "2i", 0.057, 0.2641, 0.8246], ["C", "2i", 0.0542, 0.9984, 0.7556], ["C", "2i", 0.1029, 0.0273, 0.2099], ["C", "2i", 0.1183, 0.1315, 0.7526], ["C", "2i", 0.2207, 0.7769, 0.3044], ["C", "2i", 0.2261, 0.9225, 0.2259], ["C", "2i", 0.2555, 0.1392, 0.6858], ["C", "2i", 0.2585, 0.2046, 0.1359], ["C", "2i", 0.2719, 0.3644, 0.1], ["C", "2i", 0.2697, 0.886, 0.6621], ["C", "2i", 0.3299, 0.0173, 0.6341], ["C", "2i", 0.3528, 0.7445, 0.6274], ["C", "2i", 0.3645, 0.9621, 0.1812], ["C", "2i", 0.3826, 0.1048, 0.1357], ["O", "2i", 0.0369, 0.3716, 0.3862], ["O", "2i", 0.0402, 0.7508, 0.08], ["O", "2i", 0.1143, 0.3795, 0.7872], ["O", "2i", 0.1353, 0.7565, 0.4042], ["O", "2i", 0.1492, 0.445, 0.0764], ["O", "2i", 0.2981, 0.6286, 0.6743], ["O", "2i", 0.3156, 0.4592, 0.4456], ["O", "2i", 0.322, 0.678, 0.2638], ["O", "2i", 0.3274, 0.7003, 0.9609], ["O", "2i", 0.3967, 0.409, 0.0961], ["O", "2i", 0.4678, 0.752, 0.5546]], "relaxed_in": "r²SCAN+rVV10", "before_relaxation": {"source": "a measured one from the Crystallography Open Database", "space_group": "P-1", "cell": {"a": 9.207, "b": 9.32, "c": 9.498, "alpha": 86.17, "beta": 88.28, "gamma": 84.73}, "sites": [["N", "2i", 0.1188, 0.1631, 0.1542], ["N", "2i", 0.1357, 0.8784, 0.7254], ["H", "2i", 0.0155, 0.6658, 0.5566], ["H", "2i", 0.1084, 0.3987, 0.4011], ["H", "2i", 0.2942, 0.2276, 0.6794], ["H", "2i", 0.3071, 0.4979, 0.5204], ["H", "2i", 0.3087, 0.6085, 0.3139], ["H", "2i", 0.3098, 0.7109, 0.0454], ["H", "2i", 0.388, 0.4096, 0.4325], ["H", "2i", 0.3945, 0.644, 0.9438], ["H", "2i", 0.4167, 0.0227, 0.5916], ["H", "2i", 0.441, 0.8991, 0.1903], ["H", "2i", 0.4669, 0.1315, 0.0947], ["Nd", "2i", 0.0941, 0.6276, 0.8535], ["C", "2i", 0.0486, 0.267, 0.821], ["C", "2i", 0.0538, 0.9994, 0.7593], ["C", "2i", 0.1015, 0.0275, 0.2044], ["C", "2i", 0.1148, 0.1332, 0.7526], ["C", "2i", 0.2169, 0.7843, 0.309], ["C", "2i", 0.2242, 0.9268, 0.2265], ["C", "2i", 0.2529, 0.14, 0.6893], ["C", "2i", 0.2534, 0.2009, 0.117], ["C", "2i", 0.2635, 0.3561, 0.0612], ["C", "2i", 0.2698, 0.8866, 0.669], ["C", "2i", 0.3285, 0.0176, 0.6413], ["C", "2i", 0.3528, 0.7442, 0.634], ["C", "2i", 0.3599, 0.9662, 0.1821], ["C", "2i", 0.376, 0.1043, 0.1258], ["O", "2i", 0.0364, 0.3614, 0.3768], ["O", "2i", 0.0456, 0.7482, 0.0819], ["O", "2i", 0.099, 0.3835, 0.7781], ["O", "2i", 0.133, 0.7688, 0.4089], ["O", "2i", 0.1434, 0.4393, 0.0614], ["O", "2i", 0.2943, 0.6294, 0.6773], ["O", "2i", 0.3108, 0.4607, 0.4433], ["O", "2i", 0.3164, 0.6843, 0.2664], ["O", "2i", 0.3212, 0.6999, 0.9597], ["O", "2i", 0.3805, 0.3921, 0.0188], ["O", "2i", 0.4686, 0.7498, 0.5653]]}}, "values": {"formation_energy_eV_per_atom": -0.814, "energy_above_hull_meV_per_atom": 161, "band_gap_eV": 2.98, "gap_is_direct": false, "least_direct_gap_eV": 3.0, "density_g_per_cm3": 2.29, "volume_Å3_per_atom": 9.82, "magnetic_order_without_4f_moments": "none", "covalent_groups_of_non_metals_per_formula_unit": {"C14H5N2O8": 1, "H2O": 3}, "dimensions_of_bonding": 1, "is_polar": false, "nearest_neighbours_Å": {"H–O": 0.97, "H–C": 1.08, "C–O": 1.22, "N–C": 1.33, "C–C": 1.38, "Nd–O": 2.42}, "neighbours": {"N1 and N2": "2 C at 1.33 to 1.34 Å (121° apart) and 1 Nd at 2.60 to 2.62 Å", "H1, H2, H4 and H6": "1 O at 0.97 to 0.99 Å, facing 1 O at 1.76 to 1.83 Å (O–H···O 162 to 173°)", "H3, H9, H10 and H11": "1 C at 1.08 Å", "H5, H7 and H8": "1 O at 0.99 to 1.04 Å, facing 1 O at 1.51 to 1.70 Å (O–H···O 169 to 174°)", "Nd": "7 O at 2.42 to 2.59 Å and 2 N at 2.60 and 2.62 Å", "C1, C5, C9 and C12": "2 O at 1.22 to 1.31 Å (124 to 126° apart) and 1 C at 1.49 to 1.51 Å", "C2, C3, C8 and C10": "1 N at 1.33 to 1.34 Å and 2 C at 1.39 to 1.51 Å", "C4 and C6": "3 C at 1.39 to 1.51 Å", "C7, C11, C13 and C14": "1 H at 1.08 Å and 2 C at 1.38 to 1.39 Å (C–C–C 118 to 121°)", "O1 and O9": "2 H at 0.97 to 0.99 Å (104 to 108° apart) and 1 Nd at 2.48 to 2.49 Å", "O2, O3 and O6": "1 C at 1.26 to 1.27 Å and 1 Nd at 2.42 to 2.49 Å", "O4, O10 and O11": "1 C at 1.22 to 1.25 Å", "O5": "1 C at 1.28 Å and 2 Nd at 2.44 and 2.59 Å", "O7": "2 H at 0.99 and 1.00 Å (108° apart)", "O8": "1 H at 1.04 Å and 1 C at 1.31 Å"}, "shortest_distances_of_other_pairs_Å": {"Nd–Nd": 3.98}, "lowest_mixture_of_other_formulas": [{"formula": "NH4HCO3", "space_group": "Pccn", "share_of_atoms": 0.513, "formation_energy_eV_per_atom": -0.965, "structure_is_from": "the Materials Project"}, {"formula": "C", "share_of_atoms": 0.269}, {"formula": "Nd2(CO3)3", "space_group": "I2_13", "share_of_atoms": 0.179, "formation_energy_eV_per_atom": -2.448, "structure_is_by_analogy": true}, {"formula": "H2O", "space_group": "R-3", "share_of_atoms": 0.038, "formation_energy_eV_per_atom": -1.067, "structure_is_from": "the Materials Project"}], "energy_above_that_mixture_meV_per_atom": 161}, "measured": ["The calculation began from the structure of COD 4328315 (Inorganic Chemistry, 2012, doi:10.1021/ic202063h)."], "notes_on_the_results": {"notes": ["DFT reaches this structure both by itself and after a learned potential has taken the relaxation's first steps. No distortion of lower symmetry was looked for, except any that an order of spins or orbitals brings, so the crystal may be unstable against one.", "The crystal's relaxation moved far from the starting structure.", "Its volume ends 5% smaller than in the measured structure from which it began. The calculation leaves out thermal and zero-point expansion.", "Through its 2 N and 7 O, Nd shares an edge with 1 Nd. That count leaves out C.", "The strongest bonds, judged by their lengths, form chains and separate H₂O groups, and the shortest contact between those is H–O at 1.51 Å. Between atoms other than H it is O–O at 2.54 Å.", "The formation energy is relative to N₂ molecules, H₂ molecules, double hcp Nd, graphite and O₂ molecules.", "No moments survive from a start with parallel spins.", "The band gap is indirect, from the zone-boundary point k = (0.5, 0.5, 0.5) to a point near k = (−0.3, 0.03, 0.33). The least direct gap lies at the zone-boundary point k = (0.5, 0.5, 0.5). Here k is in the reciprocal axes of the conventional cell."]}, "run_times": {"relaxation_and_ground_state": ["The learned potential PET-OMat, first guess at the structure, which DFT may not use (78 atoms): 54 s on 4 vCPUs (AMD EPYC).", "Our DFT code, r²SCAN+rVV10 single point, 2 runs (78 atoms, 16 k-points, spin-polarised): 19 to 28 s each on 16 vCPUs (AMD EPYC).", "Our DFT code, r²SCAN+rVV10 relaxation, 4 runs (78 atoms): from 22 s (12 k-points, 6 steps) to 46 s (16 k-points, 12 steps) on 16 vCPUs (AMD EPYC), summing to 2.2 min.", "Our DFT code, r²SCAN+rVV10 single point with band energies, 3 runs (78 atoms, 16 k-points): from 23 s (bands at 30 k-points) to 46 s (bands at 95 k-points) on 16 vCPUs (AMD EPYC), summing to 99 s.", "Together these used 77 vCPU-minutes."]}}